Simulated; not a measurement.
{"material": "amorphous SiO₂/largely crystalline HfO₂ with an oxide layer of 50% Ca and 50% Nb, at 3.6×10¹⁴ cations/cm²", "family": "thinner and thicker dipole layers between amorphous silica and largely crystalline hafnia", "design": {"dopant": "Ca", "codopant": "Nb", "share": 50, "cations": 4}, "added_cations_1e14_per_cm2": {"Ca": 1.81, "Nb": 1.81}, "method": "Learned potentials made this structure. NEP89 quenched the two films, and PET-MAD relaxed them, and then, with every mass set to 25 u, melted the middle of the stack at 5000 K, held it at 3200 K for 4.5 ps, cooled it to 1400 K in 9 ps and then to 100 K, and relaxed it. r²SCAN at 500 eV (PAW, Γ point, dipole correction) then relaxed it for up to 12 steps, towards 0.12 eV/Å. Atoms tagged 0 stayed where the potentials put them, and those tagged 2 moved as one body. The undoped stacks' and crystalline oxides' values were calculated beforehand in the DFT code, with the same PAW files. A threshold shift is the vacuum step of a blank, which is the same stack with a layer of HfO₂, less this stack's. The blank's layer has as many cations as this one. What HSE06 adds to the blank is taken from a blank with eight. No cell was tested for whether bonds still join the silica to the hafnia.", "check_against_measurements": "At this dose the method failed its check. With La, Al and Y, mean shifts from the blank were 0.165 V off, where predicting no shift gives 0.166, though the three came out in the measured order. From the stack with no layer, which wasn't the check's zero, they were 0.05 V off. The measured values were interpolated or scaled from other doses, and the other elements and quantities are unchecked at this one. No measured shift was compared for Ca. No measured shift was compared for Nb.", "limits": "There is no silicon channel, gate metal or fixed charge, and the layer was put at the interface by hand. The potentials have no explicit long-range electrostatics. PET-MAD's energies favour large dipoles more than r²SCAN's do, so it probably exaggerates differences between layers. The slab's free faces can set its gap. The melt's height is fixed by an assumed volume for each oxide, which the added thickness mostly repeats.", "note": "This is one small glass. Its step scatters from glass to glass by 0.6 to 1.2 V, depending on the layer, so only the mean of many is a prediction. A state's shares are as the DFT code divides it among the atoms, and another division would give other shares.", "zero_of_the_shifts": "The blank only adds HfO₂ to HfO₂, which should shift nothing, yet its vacuum step lies 0.21 ± 0.05 V from that of the stack with no layer, for an unknown cause. So the zero of these shifts is unsure by about that much, and those from the blank were mostly more negative than the measured ones.", "threshold_shift_of_all_cells_V": {"mean": -0.224, "standard_error": 0.067, "cells": 128, "mean_from_the_stack_with_no_layer": -0.011}, "r2SCAN": {"vacuum_step_hafnia_less_silica_eV": -1.34, "slab_gap_eV": 3.151, "highest_filled_state_shares": {"Si": 0.03, "O": 0.93, "Hf": 0.0, "Nb": 0.01, "Ca": 0.02}, "lowest_empty_state_shares": {"Si": 0.01, "O": 0.33, "Hf": 0.03, "Nb": 0.63, "Ca": 0.01}, "threshold_shift_V": 0.002, "largest_force_left_eV_per_angstrom": 0.089, "dopants": {"Ca": {"effective_coordination_number": 4.54, "oxygen_bond_angstrom": 2.364, "share_of_its_oxygens_on_Si": 0.7, "share_of_its_oxygens_on_Hf": 0.3}, "Nb": {"effective_coordination_number": 4.59, "oxygen_bond_angstrom": 1.909, "share_of_its_oxygens_on_Si": 0.44, "share_of_its_oxygens_on_Hf": 0.33}}, "Si_O_Si_bridges": 40, "oxygens_on_one_Si": 17, "O_O_bonds": 0}, "structure_from_the_learned_potentials": {"cell_angstrom": [10.5, 10.5, 28.0], "elements": "Si O O O O Si Si O O O Si O Si O O Si Si O Si Si O O O O O O O Si O O Si O O O O O O O Si O Si Si O O Si O Si O O O O Si O O O O Si O O O Si O O Si O O Si O O Si Si Si O O O O Hf O O Hf Hf O O O O O Hf O O O O O Hf O O O Hf O O O O O O Hf O O Hf Hf Hf O O O O O Hf O O Hf Hf Hf O O Hf O O Hf O O O O Hf Hf O O Hf O Hf O Hf Hf O Hf Hf O O Nb Nb O O O O Ca Ca O O", "tags": "11111010010010001101010101001101001111001001101010010010000111100101101111211121121112111212112221221111212212122111111222222121212211222212222211111111111", "positions_angstrom": [[10.499, 9.489, 17.755], [4.983, 7.751, 11.984], [1.137, 10.015, 12.367], [4.84, 4.348, 16.347], [2.858, 10.405, 14.332], [1.683, 9.349, 5.982], [9.24, 6.729, 9.709], [3.358, 4.165, 8.578], [4.925, 0.256, 5.74], [8.475, 7.969, 10.398], [9.61, 0.079, 6.166], [5.833, 0.377, 8.206], [4.075, 1.433, 11.337], [0.012, 7.313, 8.858], [5.95, 8.423, 5.41], [5.747, 9.278, 8.476], [8.618, 1.708, 10.022], [2.916, 8.665, 10.734], [7.364, 8.308, 6.254], [5.553, 9.213, 12.447], [2.105, 6.207, 7.825], [0.72, 5.292, 12.967], [8.967, 1.576, 5.988], [9.174, 6.567, 14.208], [4.511, 8.769, 7.531], [6.034, 9.018, 10.015], [7.072, 8.589, 7.838], [4.584, 9.181, 5.937], [10.096, 2.104, 10.418], [0.577, 7.814, 11.438], [1.116, 0.447, 8.287], [4.716, 10.486, 11.791], [8.209, 4.13, 6.678], [3.106, 8.949, 5.259], [8.04, 3.849, 13.613], [2.601, 6.524, 12.239], [7.765, 2.37, 11.331], [8.259, 0.097, 10.077], [8.014, 2.541, 6.91], [8.266, 6.064, 8.579], [5.204, 5.898, 15.744], [0.682, 6.831, 7.454], [0.907, 7.991, 6.375], [0.695, 1.462, 14.014], [7.565, 9.263, 10.592], [1.533, 2.036, 8.272], [1.894, 0.685, 13.257], [8.243, 2.182, 8.482], [1.562, 5.25, 10.283], [2.145, 10.183, 7.294], [6.48, 2.259, 6.503], [1.416, 9.179, 10.968], [10.131, 0.107, 7.724], [10.202, 5.732, 6.798], [5.226, 6.529, 17.24], [7.892, 6.78, 6.085], [8.597, 5.654, 7.029], [3.987, 2.076, 7.312], [8.492, 9.428, 5.847], [9.781, 5.768, 10.921], [0.945, 6.118, 11.562], [3.84, 6.387, 9.896], [0.014, 9.949, 16.125], [5.31, 1.259, 6.944], [0.48, 10.253, 5.288], [3.559, 1.716, 9.831], [3.064, 2.584, 8.51], [1.107, 10.16, 9.739], [7.182, 9.345, 12.17], [2.675, 5.5, 9.145], [3.647, 7.288, 11.239], [4.196, 3.379, 15.109], [5.302, 3.686, 13.963], [4.286, 1.9, 15.673], [1.863, 9.37, 20.927], [6.67, 2.815, 18.26], [8.412, 6.84, 18.661], [5.725, 10.378, 17.094], [8.862, 9.37, 20.926], [4.901, 0.046, 15.275], [2.062, 9.19, 15.872], [3.614, 9.044, 22.74], [2.033, 0.637, 16.83], [1.333, 2.935, 17.318], [9.721, 3.403, 18.706], [1.859, 1.397, 20.726], [0.098, 4.593, 17.394], [0.199, 5.913, 18.996], [3.691, 0.19, 19.053], [5.362, 4.118, 20.926], [7.188, 0.369, 19.177], [8.863, 4.122, 20.929], [5.116, 8.458, 18.008], [2.765, 1.631, 12.301], [3.612, 1.351, 22.68], [0.111, 6.603, 22.691], [3.614, 10.483, 21.209], [1.372, 8.545, 17.732], [7.113, 6.602, 22.685], [1.864, 4.122, 20.924], [3.588, 7.973, 19.037], [6.873, 8.0, 18.697], [4.007, 2.727, 18.547], [5.452, 1.216, 18.602], [0.115, 3.792, 22.739], [3.955, 8.892, 16.278], [5.362, 7.897, 22.316], [0.112, 10.485, 21.21], [5.284, 4.504, 18.434], [7.111, 3.792, 22.741], [9.07, 1.519, 16.759], [0.112, 9.045, 22.739], [8.86, 1.398, 20.729], [2.737, 3.911, 14.725], [2.134, 6.734, 18.604], [3.525, 5.27, 19.081], [10.041, 3.904, 15.51], [8.528, 1.886, 18.595], [2.107, 5.838, 14.512], [8.862, 7.898, 22.317], [8.864, 6.649, 20.732], [3.614, 6.602, 22.688], [5.362, 2.646, 22.315], [5.36, 1.397, 20.729], [0.112, 1.352, 22.682], [2.286, 1.613, 18.571], [7.111, 9.043, 22.74], [1.377, 7.79, 14.635], [5.36, 6.645, 20.732], [0.134, 0.245, 18.838], [8.863, 2.646, 22.315], [1.862, 7.899, 22.32], [9.335, 8.486, 18.071], [7.021, 5.296, 19.114], [0.113, 5.237, 21.217], [5.364, 9.368, 20.924], [3.613, 5.235, 21.215], [7.113, 1.351, 22.686], [0.353, 1.69, 15.99], [7.113, 5.234, 21.214], [1.861, 6.649, 20.735], [1.863, 2.647, 22.312], [7.114, 10.485, 21.213], [3.612, 3.793, 22.74], [1.701, 5.839, 16.684], [6.582, 2.645, 12.938], [8.505, 5.163, 15.023], [6.389, 1.2, 13.985], [5.172, 2.556, 11.636], [4.026, 6.349, 14.778], [8.822, 5.684, 16.95], [10.045, 8.473, 13.543], [9.849, 3.556, 12.025], [6.696, 5.825, 15.161], [5.481, 9.176, 14.031]]}, "structure_after_r2SCAN": {"cell_angstrom": [10.5, 10.5, 28.0], "elements": "Si O O O O Si Si O O O Si O Si O O Si Si O Si Si O O O O O O O Si O O Si O O O O O O O Si O Si Si O O Si O Si O O O O Si O O O O Si O O O Si O O Si O O Si O O Si Si Si O O O O Hf O O Hf Hf O O O O O Hf O O O O O Hf O O O Hf O O O O O O Hf O O Hf Hf Hf O O O O O Hf O O Hf Hf Hf O O Hf O O Hf O O O O Hf Hf O O Hf O Hf O Hf Hf O Hf Hf O O Nb Nb O O O O Ca Ca O O", "tags": "11111010010010001101010101001101001111001001101010010010000111100101101111211121121112111212112221221111212212122111111222222121212211222212222211111111111", "positions_angstrom": [[10.086, 10.001, 17.421], [4.898, 7.864, 12.021], [1.005, 10.226, 12.288], [4.639, 4.823, 16.125], [2.648, 10.846, 14.192], [1.683, 9.349, 5.982], [9.203, 6.792, 9.685], [3.358, 4.165, 8.578], [4.925, 0.256, 5.74], [8.429, 8.032, 10.37], [9.61, 0.079, 6.166], [5.833, 0.377, 8.206], [4.031, 1.524, 11.266], [0.012, 7.313, 8.858], [5.95, 8.423, 5.41], [5.747, 9.278, 8.476], [8.575, 1.772, 10.046], [2.867, 8.772, 10.757], [7.364, 8.308, 6.254], [5.485, 9.323, 12.476], [2.105, 6.207, 7.825], [0.573, 5.467, 12.929], [8.967, 1.576, 5.988], [8.915, 6.927, 13.858], [4.511, 8.769, 7.531], [5.991, 9.045, 10.024], [7.072, 8.589, 7.838], [4.584, 9.181, 5.937], [10.042, 2.158, 10.481], [0.49, 7.94, 11.412], [1.116, 0.447, 8.287], [4.671, 10.615, 11.81], [8.209, 4.13, 6.678], [3.106, 8.949, 5.259], [7.789, 4.19, 13.414], [2.484, 6.647, 12.201], [7.679, 2.469, 11.299], [8.216, 0.155, 10.131], [8.014, 2.541, 6.91], [8.266, 6.064, 8.579], [4.948, 6.383, 15.531], [0.682, 6.831, 7.454], [0.907, 7.991, 6.375], [0.476, 1.891, 13.695], [7.511, 9.313, 10.602], [1.533, 2.036, 8.272], [1.687, 1.024, 13.05], [8.243, 2.182, 8.482], [1.528, 5.311, 10.271], [2.145, 10.183, 7.294], [6.48, 2.259, 6.503], [1.358, 9.272, 10.976], [10.131, 0.107, 7.724], [10.202, 5.732, 6.798], [4.964, 7.022, 17.024], [7.892, 6.78, 6.085], [8.597, 5.654, 7.029], [3.987, 2.076, 7.312], [8.492, 9.428, 5.847], [9.735, 5.838, 10.883], [0.852, 6.23, 11.505], [3.804, 6.443, 9.916], [-0.331, 10.428, 15.787], [5.31, 1.259, 6.944], [0.48, 10.253, 5.288], [3.571, 1.629, 9.739], [3.064, 2.584, 8.51], [1.064, 10.208, 9.726], [7.124, 9.395, 12.186], [2.675, 5.5, 9.145], [3.58, 7.38, 11.239], [4.018, 3.744, 14.981], [5.073, 3.946, 13.768], [4.182, 2.302, 15.664], [1.447, 9.94, 20.646], [6.291, 3.341, 17.972], [8.055, 7.349, 18.38], [5.406, 10.76, 16.918], [8.445, 9.94, 20.644], [4.666, 0.407, 15.095], [1.757, 9.632, 15.663], [3.197, 9.614, 22.458], [1.657, 1.132, 16.559], [0.919, 3.41, 17.074], [9.324, 3.9, 18.47], [1.443, 1.967, 20.444], [-0.293, 5.07, 17.161], [-0.236, 6.443, 18.733], [3.304, 0.721, 18.777], [4.946, 4.688, 20.644], [6.77, 0.934, 18.908], [8.447, 4.692, 20.648], [4.776, 8.923, 17.872], [2.664, 1.854, 12.103], [3.196, 1.921, 22.398], [-0.305, 7.173, 22.409], [3.198, 11.053, 20.928], [0.949, 9.042, 17.479], [6.696, 7.172, 22.404], [1.447, 4.692, 20.643], [3.16, 8.498, 18.795], [6.543, 8.526, 18.563], [3.59, 3.272, 18.301], [5.043, 1.757, 18.275], [-0.301, 4.362, 22.458], [3.614, 9.308, 16.119], [4.946, 8.468, 22.034], [-0.305, 11.055, 20.929], [4.91, 5.019, 18.217], [6.695, 4.362, 22.46], [8.723, 2.023, 16.463], [-0.305, 9.616, 22.457], [8.444, 1.968, 20.448], [2.54, 4.251, 14.643], [1.726, 7.261, 18.365], [3.139, 5.821, 18.813], [9.74, 4.346, 15.257], [8.141, 2.386, 18.298], [1.853, 6.178, 14.415], [8.445, 8.468, 22.035], [8.447, 7.219, 20.45], [3.198, 7.172, 22.406], [4.946, 3.216, 22.034], [4.944, 1.967, 20.448], [-0.304, 1.922, 22.401], [1.893, 2.126, 18.299], [6.694, 9.613, 22.459], [1.118, 8.17, 14.477], [4.944, 7.215, 20.451], [-0.293, 0.75, 18.521], [8.446, 3.217, 22.034], [1.445, 8.469, 22.038], [8.902, 9.002, 17.679], [6.654, 5.823, 18.842], [-0.304, 5.807, 20.935], [4.947, 9.938, 20.642], [3.197, 5.806, 20.933], [6.697, 1.921, 22.405], [0.015, 2.18, 15.697], [6.697, 5.804, 20.932], [1.445, 7.219, 20.453], [1.446, 3.217, 22.03], [6.697, 11.055, 20.931], [3.196, 4.363, 22.458], [1.351, 6.258, 16.504], [6.413, 2.902, 12.811], [8.195, 5.596, 14.736], [6.211, 1.486, 13.903], [5.068, 2.723, 11.47], [3.734, 6.797, 14.612], [8.48, 6.163, 16.647], [9.746, 8.885, 13.41], [9.786, 3.639, 12.072], [6.402, 6.297, 14.864], [5.385, 9.399, 14.058]]}, "run_times": ["melt and quench of 2 cells with the learned potential PET-MAD, 64 runs (155 atoms): 2,238 to 5,243 s each on 4 vCPUs (AMD EPYC, Intel Xeon).", "r²SCAN relaxation, 128 runs (155 atoms): 98 to 640 s each on 16 vCPUs (AMD EPYC, Intel Xeon).", "HSE06 single point, 4 runs (155 atoms): 400 to 647 s each on 16 vCPUs (AMD EPYC)."]}